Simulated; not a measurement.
{"formula": "SrPtAuAl5", "space_group": "Imm2", "property": "orbital make-up of the electronic states", "method": {"name": "r²SCAN, with Löwdin's projections of the states", "program": "our DFT code", "known_error": "In our tests on 61 crystals, our DFT code and VASP agreed within 0.05 eV on a centre and 1 point on a share nine times in ten, but another choice of orbitals often changes a share by 10 to 60% of itself, and typically moves a centre by 0.1 eV, or by 0.3 for an early metal's d and 0.7 for a metal's p."}, "notes": ["Our DFT code projects the states on free atoms' orbitals, made orthogonal by Löwdin's method, and our own script averages over energy, so counts and shares are approximate.", "A shell's centre is the mean energy of the middle 80% of its filled states, over all its element's atoms, and its marks are the means around their 10% and 90% points. Its count includes its share of the bonds, so a formally empty shell has one too.", "Energies are from the Fermi level, and states are counted down to −12 eV, or −17 for Al 3p. A shell may have gaps between its marks, so its centre is a mean and needn't be a level. Weight in a distant band can pull a mark far out, and the centre too.", "Densities of states are of both spins, and are converged to about 5%, except beside narrow peaks and in dips. Those at the Fermi level are averaged over about 0.1 eV, so beside a steep edge they take in its tail.", "The rest of the states lies in shells that aren't named, such as most elements' outer s, or in no orbital, as between the atoms. Most metals' empty p shells aren't projected on, so their neighbours' counts and shares take in part of that weight.", "The empty d shell of Sr is projected on for the shares, and not for the counts.", "The d shell of Sr is wide enough to take in part of the neighbours' states, so its weight at the Fermi level can be too high.", "These states are calculated without spin–orbit coupling, which would split Au 5d and Pt 5d."], "values": {"filled_shells": {"Pt 5d": {"electrons_per_atom": 9.1, "centre_eV": -4.51, "lower_mark_eV": -5.8, "upper_mark_eV": -2.5}, "Au 5d": {"electrons_per_atom": 9.5, "centre_eV": -6.25, "lower_mark_eV": -7.1, "upper_mark_eV": -4.6}, "Al 3p": {"electrons_per_atom": 2.3, "centre_eV": -3.69, "lower_mark_eV": -8.0, "upper_mark_eV": -0.8}}, "states_at_the_fermi_level_per_eV_per_atom": 0.24, "mean_states_per_eV_per_atom_in_ranges_from_the_fermi_level": {"−1.5 to 0 eV": 0.35, "−0.3 to 0 eV": 0.24, "0 to 0.3 eV": 0.25, "0 to 1.5 eV": 0.24}, "shares_at_the_fermi_level_percent": {"Al 3p": 58, "Sr 4d": 12, "Pt 5d": 8, "Au 5d": 3, "the rest": 19}, "states_at_the_fermi_level_per_eV_per_atom_of_its_element": {"Sr 4d": 0.23, "Pt 5d": 0.16, "Au 5d": 0.063, "Al 3p": 0.23}}, "structure": {"cell": {"a": 4.139, "b": 7.418, "c": 10.032}, "sites": [["Sr", "2a", 0, 0, 0], ["Pt", "2b", 0, 0.5, 0.239], ["Au", "2b", 0, 0.5, 0.755], ["Al", "2b", 0, 0.5, 0.0004], ["Al", "4d", 0, 0.1823, 0.6552], ["Al", "4d", 0, 0.1929, 0.3492]], "relaxed_in": "r²SCAN", "starting_structure": "a calculated one from the Open Quantum Materials Database"}, "ground_state": {"method": "r²SCAN", "program": "our DFT code", "energy_above_hull_meV_per_atom": 13, "magnetic_order": "none"}, "notes_on_the_results": {"notes": ["Within 1.5 eV of the Fermi level the density of states, per eV and atom and averaged over about 0.1 eV, is highest (0.48) at −1.35 eV. Within 1.5 eV of the Fermi level it is lowest (0.18) at +1.40 eV."]}, "run_times": {"this_property": ["Our DFT code, r²SCAN single point with density of states, 2 runs (8 atoms, 10×10×10 k-mesh, 18×18×18 k-mesh for the density of states): 48 to 96 s each on 16 vCPUs.", "Of these, the runs added for the analysis of the shells (methods run: r²SCAN) used 26 vCPU-minutes.", "Of these, the runs added for the analysis of the Fermi level (methods run: r²SCAN) used 13 vCPU-minutes.", "A calculation may also rest on runs that weren't added for it."]}}